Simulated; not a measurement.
{"formula": "MgS", "space_group": "R3m", "property": "Seebeck coefficient against doping and temperature", "of": {"carriers": "holes"}, "method": {"name": "Boltzmann equation at a constant relaxation time, on HSE06's bands with spin–orbit coupling, as our own script fitted them to its levels and r²SCAN's", "program": "The DFT code and BoltzTraP2 26.3.1", "known_error": "In our only tests with gaps over 1 eV in r²SCAN, on three oxides and TiCoSb, whose gaps reach 2.2 eV, it fell short of all 14 measured coefficients, typically by a third. Our checks add no k-points between the lines that a note describes, so a value can occasionally be off by several times what they show, above all where many bands cross near an edge, as in a supercell."}, "notes": ["Each mass is that of one parabolic band with as many holes and the same conductivity or Seebeck coefficient.", "The values without an axis are for grains of all orientations side by side.", "While one sign of carrier conducts, the coefficient depends on how the relaxation time changes with energy, and not on its length. The second set of values has scattering in proportion to the density of states, which in doped crystals missed measurements by more, nearly always falling short, and sometimes had the wrong sign.", "Doping only moves the Fermi level in the static crystal's bands, which is crude at 10²¹ per cm³. Phonon drag and polarons are left out, and whether the crystal can be so doped or so heated isn't calculated.", "The remaining notes are on the crystal's structure and ground state.", "The gap in r²SCAN is typically 20 to 30% too narrow, by our tests."], "caution": "Some of these results are doubtful; see the notes after them.", "values": {"net_doping_per_cm3": [1e+18, 1e+19, 1e+20, 1e+21], "seebeck_coefficient_microvolt_per_K": {"300 K": [586, 390, 214, 106], "600 K": [735, 537, 344, 179], "900 K": [810, 612, 416, 232]}, "seebeck_coefficient_with_scattering_by_density_of_states_microvolt_per_K": {"300 K": [493, 297, 120, 45], "600 K": [623, 425, 235, 97], "900 K": [705, 507, 312, 145]}, "seebeck_coefficient_by_axis_microvolt_per_K": {"a": {"300 K": [634, 438, 256, 124], "600 K": [773, 575, 380, 201], "900 K": [838, 640, 442, 252]}, "c": {"300 K": [561, 365, 187, 84], "600 K": [697, 499, 307, 148], "900 K": [772, 574, 378, 199]}}, "conductivity_over_relaxation_time_1e18_per_ohm_m_s": {"300 K": [0.017, 0.17, 1.5, 12], "600 K": [0.013, 0.13, 1.3, 12], "900 K": [0.012, 0.12, 1.2, 11]}, "conductivity_over_relaxation_time_by_axis_1e18_per_ohm_m_s": {"a": {"300 K": [0.0089, 0.089, 0.9, 9.9], "600 K": [0.0098, 0.098, 0.99, 10], "900 K": [0.01, 0.1, 1.0, 10]}, "c": {"300 K": [0.033, 0.33, 2.8, 16], "600 K": [0.02, 0.2, 1.9, 15], "900 K": [0.015, 0.15, 1.4, 13]}}, "fermi_level_below_the_valence_band_top_eV": {"300 K": [-0.11, -0.05, 0.02, 0.13], "600 K": [-0.29, -0.17, -0.05, 0.1], "900 K": [-0.51, -0.33, -0.15, 0.05]}, "conductivity_mass_in_electron_masses": {"300 K": [1.7, 1.7, 1.8, 2.3], "600 K": [2.2, 2.2, 2.2, 2.4], "900 K": [2.4, 2.4, 2.4, 2.5]}, "seebeck_mass_in_electron_masses": {"300 K": [2.1, 2.1, 2.3, 3.9], "600 K": [3.2, 3.2, 3.4, 4.0], "900 K": [3.9, 3.9, 3.9, 4.2]}, "highest_power_factor_over_relaxation_time_1e10_W_per_m_K2_s": {"300 K": 14, "600 K": 38, "900 K": 60}, "doping_at_that_power_factor_per_cm3": {"300 K": 1e+21, "600 K": 1e+21, "900 K": 1e+21}, "seebeck_coefficient_at_that_power_factor_microvolt_per_K": {"300 K": 106, "600 K": 179, "900 K": 232}, "gap_of_these_bands_eV": 4.52}, "structure": {"cell": {"a": 4.019, "c": 29.198}, "sites": [["Mg", "3a", 0, 0, 0], ["Mg", "3a", 0, 0, 0.2217], ["Mg", "3a", 0, 0, 0.4442], ["S", "3a", 0, 0, 0.084], ["S", "3a", 0, 0, 0.306], ["S", "3a", 0, 0, 0.5282]], "relaxed_in": "r²SCAN", "starting_structure": "a calculated one from the Alexandria database"}, "ground_state": {"method": "r²SCAN", "program": "dft", "energy_above_hull_meV_per_atom": 26, "magnetic_order": "none"}, "notes_on_the_results": {"notes": ["The bands are r²SCAN's, corrected by a fit to HSE06's own levels at 56 k-points. Near the edges the fit misses a point that is left out of it by about 1 meV, on average.", "The bands have a gap of 4.52 eV, against a gap of 4.13 eV in r²SCAN with spin–orbit coupling.", "Within 0.3 eV of their top, the valence bands have maxima at Γ (one valley), at Γ (one valley, 0.06 eV lower), at Γ (one valley, 0.13 eV lower), at the zone-boundary point k = (0, 0, 1.5) (one valley, 0.17 eV lower) and further off at other points. Here k is in the reciprocal axes of the conventional cell. Valleys with a barrier of under 15 meV between them count as one. Where two bands cross, the interpolation can make the crossing look like a valley.", "The sums count the calculated bands' states within 1.2 eV of the band edges, with BoltzTraP2's limit on the Fermi function's argument (fd._FD_XMAX) set to 60. For the second set, our script finds the mean squared velocity at each energy in bins of 0.005 meV, on up to eight randomly shifted k-meshes.", "BoltzTraP2 interpolated the bands from 611 k-points that symmetry leaves distinct, and misses further points near the edges by about 1 meV. The crystal's lattice planes lie up to 9.7 Å apart, so each k-point near a band edge was put on a line of 16 across the zone, at right angles to those planes. As a check, the sums were repeated with lines of half as many, and with a Fourier series that is smoother from one line to the next, each time with other random shifts. That changes the given tables of Seebeck coefficients and conductivities by 2% or less, with a coefficient's size taken as at least 86 μV/K and at most 500.", "The highest power factor is sought among the dopings of 10¹⁷ to 10²¹ per cm³ that give the coefficient the carriers' own sign, and leave the Fermi level within 0.5 eV of the gap. At 300, 600 and 900 K it is still rising at one of those limits.", "The remaining notes are on the crystal's structure and ground state.", "The crystal lies 26 meV per atom above another structure of this formula, a measured one (COD 9008672) in space group Fm-3m."]}, "run_times": {"this_property": ["r²SCAN+SOC single point with band energies, 2 runs (6 atoms, 100 k-points): 9 s (bands at 48 k-points) and 10 s (bands at 57 k-points) on 16 vCPUs (AMD EPYC).", "r²SCAN+SOC single point with band energies, 2 runs (6 atoms, 100 k-points): 11 s (bands at 12 k-points) and 11 s (bands at 8 k-points) on 4 vCPUs (AMD EPYC).", "Gaussian-process model of a hybrid's correction to the bands, 3 runs: 1 to 2 s each on 4 vCPUs (AMD EPYC), summing to 5 s.", "HSE06+SOC single point with band energies, 2 runs (6 atoms, 49 k-points, light settings): 83 s (bands at 20 k-points) and 87 s (bands at 28 k-points) on 16 vCPUs (AMD EPYC).", "r²SCAN+SOC single point with band energies, 3 runs (6 atoms, 100 k-points, bands at 176 k-points): 21 to 23 s each on 16 vCPUs (Intel Xeon), summing to 66 s.", "BoltzTraP2, band interpolation and Boltzmann transport, 3 runs (6 atoms, 20 bands): from 41 s (311 irreducible k-points) to 47 s (611 irreducible k-points) on 4 vCPUs (AMD EPYC), summing to 2.2 min.", "BoltzTraP2, band interpolation and search for valleys (6 atoms, 20 bands, 89 irreducible k-points): 7 s on 4 vCPUs (AMD EPYC).", "Together these used 79 vCPU-minutes."]}}